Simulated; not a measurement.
{"formula": "Sr2WO5", "space_group": "C2/c", "property": "effective masses", "method": {"name": "r²SCAN without spin–orbit coupling or phonons, as the bare bands' conductivity masses, averaged over each edge's carriers at 300 K", "program": "The DFT code and BoltzTraP2 26.3.1", "known_error": "In our tests against HSE06 with spin–orbit coupling, r²SCAN's mean masses were 8% off for the electrons of 12 semiconductors and 13% off for the holes of nine, which were mostly too light."}, "notes": ["A carrier's mass is the harmonic mean over directions.", "The distance to the next band is the least at one k-point, among the states within 0.1 eV of the edge.", "Spin–orbit coupling on its heavy atoms can change the masses markedly.", "Coordinates of k are in the reciprocal axes of the conventional cell.", "The remaining notes are on the crystal's structure and ground state.", "The gap in r²SCAN is typically 20 to 30% too narrow, by our tests."], "caution": "The crystal's structure or ground state is in some doubt; see the notes after the results.", "values": {"electron_mass_mₑ": 1.0, "electron_masses_by_direction_mₑ": {"at 2° from c": 0.62, "along b": 1.3, "at 2° from the normal to the bc plane": 1.8}, "electron_density_of_states_mass_mₑ": 1.1, "effective_density_of_conduction_states_at_300_K_per_cm3": 2.7e+19, "conduction_bottom_at": "Γ", "distance_to_the_next_conduction_band_eV": 0.37, "hole_mass_mₑ": 2.0, "hole_masses_by_direction_mₑ": {"along b": 1.3, "normal to the bc plane": 1.6, "along c": 10}, "hole_density_of_states_mass_mₑ": 2.8, "effective_density_of_valence_states_at_300_K_per_cm3": 1.2e+20, "valence_top_at": "zone-boundary point k = (1, 0, 0)", "distance_to_the_next_valence_band_eV": 0.03}, "structure": {"cell": {"a": 11.365, "b": 5.675, "c": 7.717, "beta": 109.68}, "sites": [["Sr", "8f", 0.172, 0.474, 0.3356], ["W", "4a", 0, 0, 0], ["O", "4e", 0, 0.0697, 0.25], ["O", "8f", 0.1267, 0.2361, 0.5881], ["O", "8f", 0.129, 0.2256, 0.0394]], "relaxed_in": "r²SCAN", "starting_structure": "a calculated one from the Alexandria database"}, "ground_state": {"method": "r²SCAN", "program": "dft", "energy_above_hull_meV_per_atom": 64, "magnetic_order": "none"}, "notes_on_the_results": {"notes": ["The remaining notes are on the crystal's structure and ground state.", "The crystal lies 64 meV per atom above another structure of this formula, one from our own calculations in space group C2/m.", "Another structure of this formula, one from the Materials Project in space group Pnma, lies 51 meV per atom below the crystal."]}, "run_times": {"this_property": ["r²SCAN single point with band energies, 5 runs (16 atoms, 45 k-points): from 6 s (bands at 72 k-points) to 16 s (bands at 320 k-points) on 16 vCPUs (AMD EPYC), summing to 57 s.", "r²SCAN single point with band energies (16 atoms, 45 k-points, bands at 13 k-points): 8 s on 4 vCPUs (AMD EPYC).", "BoltzTraP2, band interpolation and Boltzmann transport (16 atoms, 6 bands, 601 irreducible k-points): 25 s on 4 vCPUs (AMD EPYC).", "Together these used 17 vCPU-minutes."]}}